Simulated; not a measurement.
{"material": "amorphous Al₀.₈Ti₀.₂O₁.₆ on monolayer MoSe₂", "family": "amorphous insulators on monolayer channels", "design": {"channel": "MoSe2", "host": "Al", "guest": "Ti", "share": 0.2, "nitrogen": 0}, "what": "one periodic stack of amorphous Al₀.₈Ti₀.₂O₁.₆ and monolayer MoSe₂, with two interfaces", "formula": "Al44Mo12Ti11H8O92Se24", "method": "A stack is periodic, with one perfect trigonal prismatic sheet of 12 formula units between the two faces of a film of the insulator. The film was melted and quenched alone by the learned potential PET-MAD, with every mass set to 25 u, and four hydrogens on each face, which extra anions balance (two H₂O in an oxide). Restraints kept it within 21 Å, the anions apart, and each hydrogen on an anion near its face. That potential, with D3's dispersion, laid the sheet on the film and set the stack's height. Then r²SCAN+rVV10 relaxed its atoms for up to about eight steps at Γ, and r²SCAN at one other k-point lined up the sheet and the film's middle by the potentials at their atoms. The insulator's edges are medians over 6 cells of the glass alone, which PET-MAD quenched and r²SCAN relaxed. They are from PBE0 with 1/ε∞ of exact exchange, in one snapshot of PET-MAD's zero-point and 300 K vibrations. The sheet is cut from the 2H crystal, as r²SCAN+rVV10 relaxes that. Its edges are the free sheet's in HSE06, each moved as spin–orbit coupling moves r²SCAN's. The code is our DFT code, but for the crystal, the spin–orbit shifts and the glass's ε∞, which are VASP's.", "check_against_measurements": {"summary": "This method failed its check, against 20 barriers for holes by photoemission on MoS₂ and WS₂ of one or more layers. A change of insulator was 1.31 eV off (root mean square), where 0.5 was allowed and predicting no change gives 1.28. The values were 1.0 eV off, and the worst, one each of TiO₂ and ZnO, 2.5 eV. Three changes of channel on silica were 0.95 eV off, against 0.57. Six conduction edges by internal photoemission were from 0.4 eV too low to 1.4 eV too high. These figures are from before hydrogen was tethered to the anions in the melt. The channel's gap, which the barrier for electrons subtracts, is unchecked, as are the density, the permittivity and the bonds.", "properties": {}}, "caveats": ["The barriers rest on the dipoles of the film's faces, which the potential and the assumed amount of hydrogen set, and the standard errors leave that out. The potential feels no long-range field, and nothing keeps a film unpolarised. So a stack's barriers are for the film's middle, between faces whose own can differ by 2 eV. An insulator that is grown on a sheet may meet it quite differently, and its screening of the sheet's gap isn't included.", "A stack has a gap if r²SCAN gives it over 0.3 eV at its one k-point. The others are averaged in, and the mean is unsound if they are the majority.", "By our own rule, a cell is partly crystallised if its cations' strongest Bragg peak is over half a perfect crystal's. Glassy ones have 0.15 to 0.4 of it, and some lie between.", "The hybrid's gaps of these glasses can miss those of real films by about 2 eV either way. Silica's is 9.9 eV against a measured 8.9 (Afanas'ev and Stesmans, 2000).", "The quick quench leaves defects in some films, such as molecules of water, or silicon with under four anions."], "this_stack": {"electron_barrier_ev": 0.658, "hole_barrier_ev": 3.861, "r2scan_gap_at_one_k_point_ev": 0.994}, "mean_of_all_stacks": {"electron_barrier_ev": 1.258, "hole_barrier_ev": 3.256, "percent_with_a_gap": 100.0}, "partly_crystallised": false, "strongest_bragg_peak_of_the_cations": 0.231, "closest_pair_across_without_hydrogen": {"atoms": "Se–O", "angstrom": 2.85}, "hydrogens_on_no_anion": 0, "oxygens_with_two_or_more_hydrogens": 1, "quench_ps": 13.8, "structure_from_learned_potential": {"lattice_angstrom": [[11.46, 0.0, 0.0], [-5.73, 9.924, 0.0], [0.0, 0.0, 25.851]], "sites_fractional": [["Mo", 0.1548, 0.6596, 0.0586], ["Se", 0.8183, 0.3264, 0.9938], ["Se", 0.8219, 0.3273, 0.1224], ["Mo", 0.3201, 0.993, 0.0602], ["Se", 0.9875, 0.6611, 0.9952], ["Se", 0.9889, 0.6583, 0.1224], ["Mo", 0.1541, 0.1601, 0.059], ["Se", 0.8205, 0.8257, 0.9957], ["Se", 0.8204, 0.8294, 0.1236], ["Mo", 0.3209, 0.494, 0.0597], ["Se", 0.9885, 0.1594, 0.994], ["Se", 0.9867, 0.1629, 0.1209], ["Mo", 0.4882, 0.8273, 0.0596], ["Se", 0.1565, 0.4947, 0.9941], ["Se", 0.151, 0.4913, 0.1221], ["Mo", 0.4875, 0.3268, 0.0599], ["Se", 0.152, 0.9906, 0.9969], ["Se", 0.1527, 0.9936, 0.1242], ["Mo", 0.6546, 0.6605, 0.0602], ["Se", 0.322, 0.3284, 0.9962], ["Se", 0.3198, 0.3267, 0.1238], ["Mo", 0.8203, 0.9939, 0.0585], ["Se", 0.4887, 0.6603, 0.9958], ["Se", 0.4872, 0.6606, 0.1242], ["Mo", 0.6544, 0.1599, 0.059], ["Se", 0.322, 0.8286, 0.9956], ["Se", 0.3198, 0.8249, 0.1237], ["Mo", 0.8207, 0.493, 0.0588], ["Se", 0.4862, 0.1596, 0.9961], ["Se", 0.4884, 0.1602, 0.1237], ["Mo", 0.9863, 0.8259, 0.0604], ["Se", 0.6528, 0.4934, 0.9956], ["Se", 0.6557, 0.4937, 0.1237], ["Mo", 0.9865, 0.3271, 0.0571], ["Se", 0.6531, 0.993, 0.9948], ["Se", 0.655, 0.9942, 0.1233], ["O", 0.9334, 0.1632, 0.3343], ["Al", 0.3277, 0.5888, 0.4346], ["Al", 0.507, 0.0858, 0.6701], ["Al", 0.02, 0.3914, 0.4777], ["O", 0.4666, 0.5599, 0.4578], ["Al", 0.2654, 0.5698, 0.8462], ["Al", 0.9717, 0.8977, 0.6285], ["O", 0.3167, 0.1607, 0.5711], ["O", 0.382, 0.982, 0.6249], ["O", 0.2599, 0.6959, 0.8009], ["O", 0.8434, 0.4248, 0.686], ["Al", 0.2006, 0.5686, 0.6327], ["Al", 0.9636, 0.3151, 0.8196], ["O", 0.9821, 0.0931, 0.2359], ["O", 0.9276, 0.0323, 0.6416], ["Al", 0.2266, 0.731, 0.7376], ["Al", 0.1263, 0.8578, 0.5253], ["O", 0.2786, 0.7734, 0.3141], ["O", 0.3683, 0.7546, 0.411], ["Ti", 0.8226, 0.0506, 0.3848], ["O", 0.923, 0.0763, 0.442], ["O", 0.9721, 0.2342, 0.7004], ["O", 0.305, 0.4633, 0.3871], ["O", 0.0135, 0.8698, 0.4815], ["Al", 0.7169, 0.4066, 0.515], ["O", 0.8058, 0.007, 0.539], ["O", 0.9705, 0.541, 0.2924], ["O", 0.0828, 0.4539, 0.8623], ["O", 0.5963, 0.606, 0.363], ["Al", 0.9006, 0.3349, 0.5859], ["O", 0.7751, 0.3785, 0.5778], ["O", 0.4846, 0.466, 0.2636], ["O", 0.9826, 0.2975, 0.5359], ["Al", 0.6407, 0.1612, 0.8191], ["O", 0.6162, 0.2843, 0.4662], ["O", 0.2847, 0.8632, 0.5176], ["O", 0.3748, 0.6091, 0.6438], ["O", 0.31, 0.4883, 0.7331], ["Al", 0.9503, 0.1415, 0.578], ["Al", 0.9085, 0.6839, 0.4775], ["Al", 0.7333, 0.8088, 0.6988], ["Al", 0.5242, 0.2693, 0.7341], ["O", 0.2914, 0.1511, 0.9097], ["Al", 0.7213, 0.4116, 0.6389], ["O", 0.0447, 0.3382, 0.4165], ["Al", 0.0511, 0.9856, 0.3506], ["O", 0.01, 0.9331, 0.2848], ["O", 0.1858, 0.1945, 0.7322], ["Al", 0.8261, 0.4459, 0.7541], ["O", 0.029, 0.2065, 0.8076], ["O", 0.5293, 0.1709, 0.8589], ["Al", 0.0454, 0.4598, 0.2605], ["Al", 0.4184, 0.6482, 0.7104], ["O", 0.4612, 0.365, 0.7587], ["O", 0.868, 0.3988, 0.475], ["Al", 0.4698, 0.4891, 0.5201], ["O", 0.1748, 0.9457, 0.3724], ["Ti", 0.9222, 0.9686, 0.4934], ["O", 0.3998, 0.0928, 0.7214], ["O", 0.699, 0.5467, 0.6294], ["O", 0.0101, 0.9362, 0.7718], ["O", 0.7135, 0.1247, 0.4086], ["O", 0.2737, 0.0921, 0.8059], ["Al", 0.5592, 0.6148, 0.2954], ["Al", 0.2175, 0.238, 0.5606], ["O", 0.1106, 0.8916, 0.5894], ["O", 0.2312, 0.6643, 0.5801], ["O", 0.8459, 0.6732, 0.3239], ["O", 0.1314, 0.2514, 0.6147], ["Ti", 0.2116, 0.0381, 0.7443], ["O", 0.6522, 0.8056, 0.6433], ["O", 0.7876, 0.9756, 0.7312], ["Al", 0.866, 0.7739, 0.2699], ["Al", 0.7764, 0.7174, 0.3774], ["Al", 0.8756, 0.1479, 0.2649], ["Al", 0.7332, 0.6487, 0.5761], ["O", 0.4657, 0.7025, 0.2892], ["O", 0.3207, 0.132, 0.4673], ["O", 0.5425, 0.965, 0.8014], ["O", 0.9321, 0.3032, 0.239], ["O", 0.6307, 0.0445, 0.6922], ["Al", 0.2864, 0.6364, 0.2853], ["O", 0.1466, 0.832, 0.7355], ["Al", 0.0866, 0.1702, 0.6741], ["O", 0.3173, 0.919, 0.8698], ["O", 0.8697, 0.6935, 0.2147], ["Al", 0.575, 0.9078, 0.7402], ["O", 0.8602, 0.8148, 0.5771], ["Al", 0.5116, 0.719, 0.6058], ["O", 0.3024, 0.392, 0.5322], ["O", 0.1888, 0.5506, 0.4776], ["Al", 0.9668, 0.7716, 0.7426], ["Al", 0.2551, 0.0292, 0.6161], ["Al", 0.4587, 0.2053, 0.5141], ["O", 0.1925, 0.5826, 0.2298], ["O", 0.044, 0.6797, 0.509], ["O", 0.8182, 0.957, 0.8421], ["O", 0.541, 0.3844, 0.5304], ["O", 0.3001, 0.4408, 0.8324], ["O", 0.7105, 0.0192, 0.2653], ["O", 0.8007, 0.2046, 0.8385], ["O", 0.0572, 0.1007, 0.5368], ["Ti", 0.6523, 0.8615, 0.5181], ["O", 0.4144, 0.0072, 0.3947], ["O", 0.579, 0.267, 0.6674], ["O", 0.8726, 0.6113, 0.766], ["Ti", 0.9151, 0.5631, 0.3532], ["O", 0.1614, 0.1617, 0.3681], ["O", 0.7499, 0.8158, 0.4762], ["Al", 0.7435, 0.2917, 0.4263], ["Al", 0.6261, 0.8665, 0.2937], ["O", 0.5824, 0.7456, 0.7387], ["O", 0.5726, 0.6488, 0.5565], ["O", 0.5709, 0.9174, 0.4731], ["O", 0.5086, 0.8444, 0.568], ["O", 0.3997, 0.7975, 0.7175], ["Ti", 0.24, 0.8131, 0.3742], ["Al", 0.1942, 0.6778, 0.5185], ["Al", 0.3605, 0.0969, 0.8634], ["O", 0.0357, 0.43, 0.6279], ["O", 0.1572, 0.4532, 0.3129], ["Al", 0.9955, 0.4091, 0.697], ["O", 0.8274, 0.1738, 0.6136], ["O", 0.8749, 0.8994, 0.3729], ["O", 0.8351, 0.6383, 0.4182], ["Ti", 0.926, 0.0355, 0.7881], ["O", 0.4361, 0.3084, 0.3873], ["O", 0.0829, 0.6674, 0.3899], ["O", 0.959, 0.4105, 0.7669], ["O", 0.1487, 0.5879, 0.6972], ["O", 0.3844, 0.7103, 0.8806], ["O", 0.6684, 0.2927, 0.7697], ["O", 0.7778, 0.5846, 0.5205], ["Al", 0.3962, 0.8339, 0.8388], ["O", 0.1438, 0.0306, 0.6649], ["Ti", 0.3049, 0.3611, 0.7727], ["O", 0.7078, 0.77, 0.2782], ["O", 0.5185, 0.107, 0.5407], ["O", 0.8832, 0.7986, 0.6883], ["Ti", 0.3219, 0.1304, 0.4001], ["Ti", 0.5299, 0.9433, 0.4091], ["Al", 0.4635, 0.4702, 0.3986], ["O", 0.6366, 0.9042, 0.3624], ["Al", 0.8141, 0.0946, 0.6741], ["Al", 0.4301, 0.9443, 0.56], ["O", 0.799, 0.3942, 0.3719], ["Ti", 0.1288, 0.322, 0.3631], ["H", 0.05, 0.1574, 0.2131], ["H", 0.8979, 0.629, 0.2225], ["H", 0.5116, 0.3999, 0.268], ["H", 0.01, 0.0109, 0.2601], ["H", 0.7943, 0.0179, 0.8594], ["H", 0.0485, 0.4678, 0.8944], ["H", 0.2714, 0.8706, 0.9008], ["H", 0.2279, 0.1771, 0.8985]]}, "structure_after_r2scan": {"lattice_angstrom": [[11.46, 0.0, 0.0], [-5.73, 9.924, 0.0], [0.0, 0.0, 25.851]], "sites_fractional": [["Mo", 0.0638, 0.5904, 0.0543], ["Se", 0.729, 0.2549, 0.9904], ["Se", 0.7313, 0.2571, 0.1199], ["Mo", 0.2297, 0.9233, 0.0551], ["Se", 0.8958, 0.5894, 0.9903], ["Se", 0.8967, 0.5879, 0.1179], ["Mo", 0.0631, 0.0899, 0.0552], ["Se", 0.7293, 0.7553, 0.9905], ["Se", 0.7303, 0.7565, 0.1194], ["Mo", 0.2306, 0.4245, 0.0564], ["Se", 0.8963, 0.0892, 0.9905], ["Se", 0.8947, 0.0894, 0.1187], ["Mo", 0.3966, 0.7563, 0.0551], ["Se", 0.0645, 0.423, 0.9912], ["Se", 0.062, 0.4239, 0.1193], ["Mo", 0.3969, 0.2567, 0.0559], ["Se", 0.0627, 0.9232, 0.9909], ["Se", 0.0628, 0.9229, 0.1194], ["Mo", 0.5632, 0.5895, 0.0553], ["Se", 0.2308, 0.2593, 0.9925], ["Se", 0.2293, 0.2563, 0.1202], ["Mo", 0.729, 0.9219, 0.0547], ["Se", 0.3963, 0.589, 0.9914], ["Se", 0.3978, 0.5912, 0.1203], ["Mo", 0.5651, 0.0895, 0.056], ["Se", 0.2308, 0.7577, 0.9904], ["Se", 0.2292, 0.7562, 0.1192], ["Mo", 0.7293, 0.4215, 0.0546], ["Se", 0.3999, 0.0907, 0.9927], ["Se", 0.3968, 0.089, 0.1199], ["Mo", 0.8963, 0.7563, 0.055], ["Se", 0.5619, 0.4221, 0.9908], ["Se", 0.5646, 0.4236, 0.1197], ["Mo", 0.8958, 0.2564, 0.0547], ["Se", 0.5628, 0.923, 0.9907], ["Se", 0.5635, 0.9215, 0.1198], ["O", 0.9599, 0.1835, 0.3352], ["Al", 0.3502, 0.6076, 0.4354], ["Al", 0.5273, 0.1009, 0.6705], ["Al", 0.0427, 0.4093, 0.4785], ["O", 0.4888, 0.5786, 0.4591], ["Al", 0.2875, 0.5802, 0.846], ["Al", 0.9926, 0.9146, 0.6297], ["O", 0.3383, 0.178, 0.5729], ["O", 0.4015, 0.996, 0.6256], ["O", 0.28, 0.7066, 0.8014], ["O", 0.8628, 0.4403, 0.688], ["Al", 0.2198, 0.5865, 0.6337], ["Al", 0.9798, 0.3286, 0.8223], ["O", 0.0209, 0.1282, 0.238], ["O", 0.949, 0.0496, 0.6429], ["Al", 0.2463, 0.747, 0.7393], ["Al", 0.1489, 0.8772, 0.5258], ["O", 0.3002, 0.7901, 0.3157], ["O", 0.392, 0.7742, 0.413], ["Ti", 0.8461, 0.071, 0.3849], ["O", 0.9436, 0.0961, 0.4433], ["O", 0.9926, 0.2519, 0.7012], ["O", 0.3292, 0.4836, 0.3878], ["O", 0.0352, 0.8885, 0.4823], ["Al", 0.7397, 0.424, 0.5161], ["O", 0.829, 0.0264, 0.5403], ["O", 0.0013, 0.5667, 0.295], ["O", 0.1056, 0.4663, 0.8632], ["O", 0.6206, 0.6254, 0.3642], ["Al", 0.9219, 0.352, 0.5867], ["O", 0.7964, 0.3953, 0.579], ["O", 0.494, 0.478, 0.2697], ["O", 0.0045, 0.315, 0.5368], ["Al", 0.6558, 0.1768, 0.8228], ["O", 0.6391, 0.2994, 0.4678], ["O", 0.3068, 0.881, 0.518], ["O", 0.3944, 0.6269, 0.6447], ["O", 0.3299, 0.5055, 0.7336], ["Al", 0.9736, 0.1603, 0.5794], ["Al", 0.9303, 0.7021, 0.4785], ["Al", 0.7529, 0.8247, 0.6993], ["Al", 0.5444, 0.2829, 0.7347], ["O", 0.2578, 0.1139, 0.9064], ["Al", 0.7424, 0.4278, 0.6403], ["O", 0.068, 0.3568, 0.4174], ["Al", 0.0753, 0.007, 0.3522], ["O", 0.0338, 0.9585, 0.2864], ["O", 0.2066, 0.2127, 0.7331], ["Al", 0.8454, 0.4601, 0.7564], ["O", 0.0364, 0.2118, 0.8099], ["O", 0.5364, 0.1802, 0.86], ["Al", 0.0672, 0.4794, 0.2611], ["Al", 0.4371, 0.6659, 0.7113], ["O", 0.4883, 0.3872, 0.7558], ["O", 0.8909, 0.4178, 0.4762], ["Al", 0.4915, 0.5055, 0.5208], ["O", 0.199, 0.9661, 0.3737], ["Ti", 0.9444, 0.9878, 0.4938], ["O", 0.419, 0.108, 0.7211], ["O", 0.7207, 0.563, 0.6302], ["O", 0.0303, 0.9518, 0.7721], ["O", 0.7372, 0.145, 0.4084], ["O", 0.2974, 0.1145, 0.8049], ["Al", 0.5807, 0.6321, 0.2967], ["Al", 0.2398, 0.2557, 0.5619], ["O", 0.1319, 0.9089, 0.5902], ["O", 0.2502, 0.6815, 0.5808], ["O", 0.8747, 0.6973, 0.3248], ["O", 0.1533, 0.2687, 0.616], ["Ti", 0.2297, 0.0539, 0.7449], ["O", 0.6734, 0.8228, 0.6434], ["O", 0.8075, 0.9911, 0.7325], ["Al", 0.8924, 0.7979, 0.2707], ["Al", 0.8006, 0.7371, 0.3776], ["Al", 0.9027, 0.1701, 0.2648], ["Al", 0.7549, 0.6657, 0.5772], ["O", 0.4887, 0.7217, 0.2907], ["O", 0.3421, 0.1457, 0.469], ["O", 0.5619, 0.9798, 0.803], ["O", 0.9462, 0.3245, 0.2419], ["O", 0.6513, 0.0601, 0.6929], ["Al", 0.3092, 0.6546, 0.2853], ["O", 0.1665, 0.8477, 0.7368], ["Al", 0.1066, 0.1882, 0.6756], ["O", 0.3312, 0.9245, 0.8684], ["O", 0.8992, 0.7292, 0.2135], ["Al", 0.5951, 0.9247, 0.7417], ["O", 0.8813, 0.8316, 0.5784], ["Al", 0.5322, 0.7342, 0.6065], ["O", 0.324, 0.4089, 0.533], ["O", 0.211, 0.5687, 0.4783], ["Al", 0.9867, 0.7872, 0.7437], ["Al", 0.2761, 0.0455, 0.6175], ["Al", 0.4821, 0.2215, 0.515], ["O", 0.2143, 0.599, 0.2303], ["O", 0.0659, 0.699, 0.51], ["O", 0.8306, 0.9499, 0.8436], ["O", 0.5622, 0.4005, 0.5309], ["O", 0.3212, 0.4496, 0.8321], ["O", 0.7401, 0.037, 0.267], ["O", 0.8165, 0.2244, 0.8414], ["O", 0.0792, 0.1189, 0.5381], ["Ti", 0.6754, 0.8821, 0.5195], ["O", 0.4386, 0.026, 0.3952], ["O", 0.6007, 0.2819, 0.668], ["O", 0.8923, 0.6266, 0.7669], ["Ti", 0.9405, 0.585, 0.3546], ["O", 0.1855, 0.1819, 0.3702], ["O", 0.7725, 0.8345, 0.4783], ["Al", 0.767, 0.3114, 0.427], ["Al", 0.6501, 0.8839, 0.2943], ["O", 0.6019, 0.7622, 0.7388], ["O", 0.5935, 0.6632, 0.5578], ["O", 0.5981, 0.9406, 0.4742], ["O", 0.5281, 0.8587, 0.5682], ["O", 0.4195, 0.8155, 0.7184], ["Ti", 0.2636, 0.8323, 0.3756], ["Al", 0.2154, 0.6957, 0.5189], ["Al", 0.3666, 0.0992, 0.8649], ["O", 0.0553, 0.4477, 0.6292], ["O", 0.18, 0.4718, 0.3141], ["Al", 0.0155, 0.4256, 0.6986], ["O", 0.8497, 0.1912, 0.6146], ["O", 0.8987, 0.9196, 0.3748], ["O", 0.8572, 0.6581, 0.4192], ["Ti", 0.9382, 0.0425, 0.7915], ["O", 0.4595, 0.3272, 0.3907], ["O", 0.1069, 0.6884, 0.393], ["O", 0.9788, 0.425, 0.7687], ["O", 0.169, 0.6047, 0.6984], ["O", 0.4119, 0.72, 0.8788], ["O", 0.6864, 0.3068, 0.7716], ["O", 0.7997, 0.6019, 0.5215], ["Al", 0.4178, 0.845, 0.84], ["O", 0.1642, 0.0471, 0.666], ["Ti", 0.3312, 0.3784, 0.7717], ["O", 0.7304, 0.7859, 0.2801], ["O", 0.5406, 0.1236, 0.5429], ["O", 0.903, 0.8145, 0.6893], ["Ti", 0.3451, 0.1493, 0.4016], ["Ti", 0.5537, 0.9628, 0.4098], ["Al", 0.487, 0.4899, 0.3995], ["O", 0.6594, 0.9227, 0.3633], ["Al", 0.8349, 0.1116, 0.6754], ["Al", 0.4508, 0.96, 0.561], ["O", 0.8226, 0.4157, 0.3732], ["Ti", 0.1525, 0.3411, 0.3636], ["H", 0.0786, 0.18, 0.2099], ["H", 0.9525, 0.6859, 0.2136], ["H", 0.5247, 0.4157, 0.2631], ["H", 0.0404, 0.0385, 0.2609], ["H", 0.8109, 0.9913, 0.8724], ["H", 0.0884, 0.4529, 0.9004], ["H", 0.263, 0.866, 0.893], ["H", 0.2118, 0.159, 0.8939]]}, "definitions": "The barrier for holes is the channel's valence edge less the insulator's, and that for electrons is the insulator's conduction edge less the channel's. By our own rule, the glass's valence edge passes over one filled level for every 20 anions, which in oxides usually puts it 0.2 to 0.7 eV under the highest, and with nitrogen can put it further. Its conduction edge passes over up to as many empty levels that are spread over fewer than ten atoms.", "run_times": ["r²SCAN and HSE06 on the channel in our DFT code, 2 runs (3 to 12 atoms): 10 to 58 s each on 16 vCPUs (AMD EPYC).", "melt, quench and vibrations of the glass with PET-MAD, 6 runs (117 atoms): 1,139 to 1,204 s each on 4 vCPUs (Intel Xeon).", "r²SCAN relaxation of the glass in our DFT code, 6 runs (117 atoms): 172 to 680 s each on 16 vCPUs (AMD EPYC, Intel Xeon).", "levels of the glass in our DFT code, once with HSE06 and twice with dielectric-dependent PBE0, 6 runs (117 atoms): 210 to 465 s each on 16 vCPUs (AMD EPYC).", "melt and quench of the film with PET-MAD, 16 runs (155 atoms): 1,010 to 2,825 s each on 4 vCPUs (AMD EPYC, Intel Xeon).", "relaxation of the sheet on the film with PET-MAD and D3, 16 runs (191 atoms): 685 to 983 s each on 4 vCPUs (AMD EPYC).", "r²SCAN+rVV10 relaxation of the stack in our DFT code, 16 runs (191 atoms): 87 to 249 s each on 16 vCPUs (AMD EPYC, Intel Xeon)."]}